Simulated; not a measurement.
{"formula": "Ag3Au2Ga", "space_group": "Pmm2", "property": "electric field gradients and quadrupole couplings", "method": {"name": "r²SCAN", "program": "dft", "known_error": "These runs use's own PAW data, which differ from the ground state's."}, "notes": ["The gradients are for atoms at rest. Vzz is the tensor's principal value of largest size. A coupling is the size of eQVzz/h, for the isotope's tabulated quadrupole moment Q (Stone, IAEA, INDC(NDS)-0833, 2021). A site's number counts its element's sites in the structure's order.", "Spin–orbit coupling is left out, which can move the gradients at and beside Au. In our tests it moved some heavy elements' by next to nothing, and Bi's in Bi₂Se₃ by over half."], "caution": "Some of these results are doubtful; see the notes after them.", "structure": {"cell": {"a": 2.811, "b": 4.612, "c": 7.991}, "sites": [["Ag", "1a", 0, 0, 0], ["Ag", "1a", 0, 0, 0.3382], ["Ag", "1b", 0, 0.5, 0.514], ["Au", "1c", 0.5, 0, 0.6742], ["Au", "1d", 0.5, 0.5, 0.1697], ["Ga", "1b", 0, 0.5, 0.8426]], "relaxed_in": "r²SCAN", "starting_structure": "a calculated one from the Alexandria database"}, "values": {"sites": {"Ag1": {"Vzz_1e21_V_per_m2": -3.06, "asymmetry": 0.27}, "Ag2": {"Vzz_1e21_V_per_m2": 3.11, "asymmetry": 0.25}, "Ag3": {"Vzz_1e21_V_per_m2": -3.48, "asymmetry": 0.16}, "Au1": {"Vzz_1e21_V_per_m2": -14.9, "asymmetry": 0.38, "Vzz_axis": "along a (towards a neighbouring Au)", "isotope": "197Au", "quadrupole_coupling_size_MHz": 197, "highest_NQR_line_MHz": 101}, "Au2": {"Vzz_1e21_V_per_m2": -14.9, "asymmetry": 0.34, "Vzz_axis": "along a (towards a neighbouring Au)", "isotope": "197Au", "quadrupole_coupling_size_MHz": 197, "highest_NQR_line_MHz": 100}, "Ga": {"Vzz_1e21_V_per_m2": 1.86, "asymmetry": 0.17, "isotope": "69Ga", "quadrupole_coupling_size_MHz": 7.68, "highest_NQR_line_MHz": 3.86}}}, "ground_state": {"method": "r²SCAN", "program": "dft", "energy_above_hull_meV_per_atom": 108, "magnetic_order": "none"}, "notes_on_the_results": {"notes": ["By Löwdin's projections in the DFT code, Au1's d orbitals hold 9.73 electrons, and dxy + dx²−y² − (dxz + dyz)/2 − dz² is +0.02, with z along the axis of Vzz; Au2's d orbitals hold 9.75 electrons, and dxy + dx²−y² − (dxz + dyz)/2 − dz² is +0.03, with z along the axis of Vzz. These counts move charge from anions to cations, so they compare only between sites with like neighbours, and to about 0.03 electron. A positive imbalance makes Vzz more positive, but uneven p orbitals, which aren't counted, often outweigh it.", "The gradient at Au1 and Au2 is less sure than the known error says. Those of linear gold(I) were 11 to 38% too small, and those of square-planar gold(III) up to 1.9 mm/s off, most of all where the measured one is near zero.", "At Ag1, Ag2, Ag3 and Ga, a coarser mesh of k-points may change the gradient by up to a quarter, or by 0.04 × 10²¹ V/m² where it is small."]}, "run_times": {"this_property": ["r²SCAN single point with electric field gradients (6 atoms, 3,822 k-points): 3.3 min on 4 vCPUs (Intel Xeon).", "r²SCAN single point with electric field gradients on a coarser k-mesh as a check (6 atoms, 1,800 k-points): 88 s on 4 vCPUs (Intel Xeon).", "r²SCAN single point (6 atoms, 840 k-points): 56 s on 4 vCPUs (Intel Xeon).", "Together these used 23 vCPU-minutes."]}}